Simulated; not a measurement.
{"material": "amorphous La₀.₆B₀.₄O₁.₅ on monolayer WS₂", "family": "amorphous insulators on monolayer channels", "design": {"channel": "WS2", "host": "La", "guest": "B", "share": 0.4, "nitrogen": 0}, "what": "one periodic stack of amorphous La₀.₆B₀.₄O₁.₅ and monolayer WS₂, with two interfaces", "formula": "La28W12B18H8O73S24", "method": "A stack is periodic, with one perfect trigonal prismatic sheet of 12 formula units between the two faces of a film of the insulator. The film was melted and quenched alone by the learned potential PET-MAD, with every mass set to 25 u, and four hydrogens on each face, which extra anions balance (two H₂O in an oxide). Restraints kept it within 21 Å, the anions apart, and each hydrogen on an anion near its face. That potential, with D3's dispersion, laid the sheet on the film and set the stack's height. Then r²SCAN+rVV10 relaxed its atoms for up to about eight steps at Γ, and r²SCAN at one other k-point lined up the sheet and the film's middle by the potentials at their atoms. The insulator's edges are medians over 6 cells of the glass alone, which PET-MAD quenched and r²SCAN relaxed. They are from PBE0 with 1/ε∞ of exact exchange, in one snapshot of PET-MAD's zero-point and 300 K vibrations. The sheet is cut from the 2H crystal, as r²SCAN+rVV10 relaxes that. Its edges are the free sheet's in HSE06, each moved as spin–orbit coupling moves r²SCAN's. The code is our DFT code, but for the crystal, the spin–orbit shifts and the glass's ε∞, which are VASP's.", "check_against_measurements": {"summary": "This method failed its check, against 20 barriers for holes by photoemission on MoS₂ and WS₂ of one or more layers. A change of insulator was 1.31 eV off (root mean square), where 0.5 was allowed and predicting no change gives 1.28. The values were 1.0 eV off, and the worst, one each of TiO₂ and ZnO, 2.5 eV. Three changes of channel on silica were 0.95 eV off, against 0.57. Six conduction edges by internal photoemission were from 0.4 eV too low to 1.4 eV too high. These figures are from before hydrogen was tethered to the anions in the melt. The channel's gap, which the barrier for electrons subtracts, is unchecked, as are the density, the permittivity and the bonds.", "properties": {}}, "caveats": ["The barriers rest on the dipoles of the film's faces, which the potential and the assumed amount of hydrogen set, and the standard errors leave that out. The potential feels no long-range field, and nothing keeps a film unpolarised. So a stack's barriers are for the film's middle, between faces whose own can differ by 2 eV. An insulator that is grown on a sheet may meet it quite differently, and its screening of the sheet's gap isn't included.", "A stack has a gap if r²SCAN gives it over 0.3 eV at its one k-point. The others are averaged in, and the mean is unsound if they are the majority.", "By our own rule, a cell is partly crystallised if its cations' strongest Bragg peak is over half a perfect crystal's. Glassy ones have 0.15 to 0.4 of it, and some lie between.", "The hybrid's gaps of these glasses can miss those of real films by about 2 eV either way. Silica's is 9.9 eV against a measured 8.9 (Afanas'ev and Stesmans, 2000).", "The quick quench leaves defects in some films, such as molecules of water, or silicon with under four anions."], "this_stack": {"electron_barrier_ev": 3.464, "hole_barrier_ev": 0.851, "r2scan_gap_at_one_k_point_ev": 1.903}, "mean_of_all_stacks": {"electron_barrier_ev": 3.421, "hole_barrier_ev": 0.895, "percent_with_a_gap": 100.0}, "partly_crystallised": false, "strongest_bragg_peak_of_the_cations": 0.165, "closest_pair_across_without_hydrogen": {"atoms": "S–O", "angstrom": 2.99}, "hydrogens_on_no_anion": 0, "oxygens_with_two_or_more_hydrogens": 0, "quench_ps": 15.3, "structure_from_learned_potential": {"lattice_angstrom": [[10.97, 0.0, 0.0], [-5.485, 9.5, 0.0], [0.0, 0.0, 24.962]], "sites_fractional": [["W", 0.1763, 0.6644, 0.0577], ["S", 0.8415, 0.3297, 0.9943], ["S", 0.8425, 0.3298, 0.12], ["W", 0.3425, 0.9966, 0.0571], ["S", 0.0097, 0.6623, 0.9951], ["S", 0.0086, 0.6641, 0.1198], ["W", 0.1752, 0.1634, 0.0566], ["S", 0.8406, 0.8298, 0.9949], ["S", 0.844, 0.8312, 0.1178], ["W", 0.3412, 0.4952, 0.0579], ["S", 0.0088, 0.1637, 0.9937], ["S", 0.009, 0.1637, 0.119], ["W", 0.5091, 0.831, 0.0578], ["S", 0.1759, 0.4976, 0.9952], ["S", 0.1747, 0.4968, 0.1196], ["W", 0.5088, 0.3298, 0.0572], ["S", 0.1768, 0.997, 0.9941], ["S", 0.1754, 0.9971, 0.1193], ["W", 0.675, 0.6619, 0.0573], ["S", 0.3428, 0.3305, 0.9946], ["S", 0.3416, 0.3292, 0.12], ["W", 0.8421, 0.9986, 0.0565], ["S", 0.5073, 0.6622, 0.9963], ["S", 0.509, 0.6634, 0.1199], ["W", 0.6751, 0.1631, 0.0573], ["S", 0.343, 0.83, 0.9949], ["S", 0.3428, 0.8313, 0.1202], ["W", 0.8417, 0.4964, 0.0573], ["S", 0.5085, 0.1627, 0.9949], ["S", 0.5085, 0.1635, 0.1199], ["W", 0.0104, 0.8302, 0.0567], ["S", 0.6751, 0.4962, 0.9943], ["S", 0.6751, 0.4967, 0.1198], ["W", 0.0084, 0.3294, 0.0569], ["S", 0.674, 0.9965, 0.9943], ["S", 0.6765, 0.9977, 0.1197], ["B", 0.5704, 0.8091, 0.5672], ["B", 0.7631, 0.9727, 0.246], ["La", 0.9826, 0.6152, 0.3536], ["O", 0.3866, 0.4295, 0.7141], ["O", 0.1441, 0.2495, 0.4316], ["O", 0.2392, 0.2855, 0.2957], ["O", 0.201, 0.3925, 0.5301], ["O", 0.7116, 0.905, 0.7862], ["O", 0.2281, 0.4715, 0.7931], ["La", 0.5107, 0.0961, 0.3959], ["O", 0.891, 0.066, 0.6801], ["O", 0.0902, 0.1711, 0.7734], ["O", 0.7412, 0.652, 0.7418], ["O", 0.2957, 0.0391, 0.5759], ["O", 0.6055, 0.8739, 0.6167], ["B", 0.6155, 0.0633, 0.4948], ["B", 0.266, 0.4005, 0.2647], ["O", 0.5838, 0.0795, 0.5456], ["O", 0.9009, 0.3628, 0.8099], ["O", 0.7178, 0.1783, 0.4663], ["O", 0.1189, 0.5562, 0.5206], ["O", 0.3086, 0.0825, 0.3308], ["O", 0.7451, 0.3459, 0.6081], ["O", 0.5351, 0.9425, 0.4644], ["O", 0.6166, 0.7983, 0.8844], ["La", 0.9732, 0.5409, 0.6047], ["B", 0.2004, 0.5, 0.502], ["B", 0.3841, 0.1026, 0.8606], ["O", 0.8719, 0.715, 0.4075], ["O", 0.2074, 0.6412, 0.3358], ["O", 0.6667, 0.544, 0.2811], ["O", 0.2576, 0.5366, 0.6809], ["O", 0.6164, 0.118, 0.8084], ["B", 0.5494, 0.4623, 0.4249], ["B", 0.0365, 0.5914, 0.4838], ["O", 0.4725, 0.6814, 0.725], ["La", 0.0973, 0.9132, 0.6327], ["O", 0.1459, 0.3913, 0.2412], ["La", 0.7009, 0.354, 0.8393], ["La", 0.445, 0.0947, 0.7376], ["La", 0.7196, 0.8327, 0.6939], ["B", 0.3742, 0.5484, 0.7083], ["O", 0.9539, 0.3344, 0.7009], ["La", 0.6059, 0.4233, 0.671], ["La", 0.0461, 0.0406, 0.3004], ["O", 0.5059, 0.5192, 0.3841], ["La", 0.6626, 0.3559, 0.5194], ["O", 0.2959, 0.0933, 0.817], ["O", 0.4381, 0.1715, 0.6495], ["La", 0.4968, 0.8729, 0.827], ["O", 0.855, 0.8036, 0.6175], ["O", 0.1055, 0.6903, 0.4468], ["B", 0.329, 0.756, 0.3485], ["La", 0.5215, 0.7108, 0.4578], ["O", 0.323, 0.8526, 0.7573], ["O", 0.8942, 0.4869, 0.268], ["O", 0.274, 0.5477, 0.4566], ["O", 0.7577, 0.8482, 0.4175], ["O", 0.4702, 0.2351, 0.8783], ["La", 0.8768, 0.7628, 0.5022], ["La", 0.3807, 0.7938, 0.6678], ["La", 0.5923, 0.7161, 0.3048], ["O", 0.9513, 0.1395, 0.3499], ["O", 0.1507, 0.738, 0.6557], ["B", 0.8251, 0.7964, 0.3851], ["O", 0.3929, 0.5164, 0.2678], ["La", 0.1241, 0.2673, 0.6802], ["O", 0.4302, 0.7475, 0.5515], ["B", 0.1083, 0.3018, 0.5699], ["O", 0.8392, 0.827, 0.3314], ["B", 0.7428, 0.6715, 0.6071], ["O", 0.4436, 0.7516, 0.3671], ["O", 0.1762, 0.0669, 0.7124], ["La", 0.7531, 0.1388, 0.6243], ["O", 0.5993, 0.5205, 0.8512], ["B", 0.2484, 0.5431, 0.8396], ["O", 0.6034, 0.5326, 0.4719], ["O", 0.6722, 0.9751, 0.2817], ["La", 0.8393, 0.2453, 0.2957], ["O", 0.9706, 0.7923, 0.8882], ["O", 0.3036, 0.4922, 0.8799], ["La", 0.3648, 0.3468, 0.8083], ["La", 0.9044, 0.1035, 0.4393], ["O", 0.1164, 0.8529, 0.3137], ["La", 0.2435, 0.1772, 0.4966], ["O", 0.5298, 0.3288, 0.4177], ["La", 0.2943, 0.8606, 0.5145], ["O", 0.7121, 0.8373, 0.2219], ["O", 0.3435, 0.8911, 0.3437], ["O", 0.7621, 0.5823, 0.5744], ["O", 0.62, 0.6237, 0.6349], ["B", 0.0908, 0.0507, 0.7569], ["B", 0.8444, 0.6168, 0.7418], ["B", 0.2508, 0.9399, 0.3276], ["O", 0.6702, 0.8104, 0.5332], ["O", 0.8657, 0.5578, 0.6966], ["La", 0.8316, 0.1504, 0.7671], ["O", 0.8978, 0.5228, 0.4957], ["O", 0.9161, 0.6288, 0.789], ["O", 0.0091, 0.9203, 0.7793], ["O", 0.0664, 0.7736, 0.5546], ["La", 0.1493, 0.8349, 0.8271], ["O", 0.4529, 0.2848, 0.5666], ["O", 0.0046, 0.3187, 0.591], ["O", 0.141, 0.2035, 0.5873], ["O", 0.6342, 0.2393, 0.3246], ["La", 0.4882, 0.3371, 0.316], ["La", 0.1861, 0.4204, 0.3721], ["B", 0.399, 0.1657, 0.5973], ["O", 0.3694, 0.9758, 0.876], ["O", 0.5603, 0.3326, 0.7624], ["O", 0.898, 0.0755, 0.2387], ["La", 0.7838, 0.7678, 0.8316], ["O", 0.6056, 0.0381, 0.6979], ["O", 0.3378, 0.0437, 0.46], ["O", 0.2317, 0.6563, 0.8459], ["La", 0.0592, 0.5278, 0.7508], ["O", 0.9675, 0.3953, 0.3676], ["O", 0.0075, 0.0037, 0.4915], ["H", 0.1683, 0.4674, 0.2165], ["H", 0.7487, 0.5395, 0.2687], ["H", 0.7744, 0.8311, 0.1958], ["H", 0.94, 0.5313, 0.2349], ["H", 0.5715, 0.5181, 0.8881], ["H", 0.5812, 0.7552, 0.9188], ["H", 0.9737, 0.7883, 0.9265], ["H", 0.3046, 0.5261, 0.9157]]}, "structure_after_r2scan": {"lattice_angstrom": [[10.97, 0.0, 0.0], [-5.485, 9.5, 0.0], [0.0, 0.0, 24.962]], "sites_fractional": [["W", 0.1979, 0.6683, 0.0632], ["S", 0.8634, 0.3341, 0.0001], ["S", 0.864, 0.3338, 0.1261], ["W", 0.3646, 0.0009, 0.0626], ["S", 0.0312, 0.6665, 0.0], ["S", 0.0309, 0.668, 0.1259], ["W", 0.1972, 0.1675, 0.0623], ["S", 0.8619, 0.8346, 0.0012], ["S", 0.8666, 0.8349, 0.1246], ["W", 0.3631, 0.4997, 0.0636], ["S", 0.0302, 0.1678, 0.9996], ["S", 0.0322, 0.1686, 0.1257], ["W", 0.5306, 0.8344, 0.0634], ["S", 0.1971, 0.5013, 0.0008], ["S", 0.1967, 0.501, 0.1259], ["W", 0.5305, 0.3336, 0.0629], ["S", 0.1983, 0.0011, 0.9993], ["S", 0.1976, 0.0011, 0.1254], ["W", 0.6964, 0.6662, 0.0635], ["S", 0.3644, 0.3346, 0.9998], ["S", 0.3632, 0.3326, 0.126], ["W", 0.8642, 0.0028, 0.0632], ["S", 0.5292, 0.6658, 0.0014], ["S", 0.5295, 0.6665, 0.1262], ["W", 0.6966, 0.1675, 0.063], ["S", 0.3645, 0.834, 0.9999], ["S", 0.3644, 0.835, 0.1262], ["W", 0.864, 0.5009, 0.0631], ["S", 0.5307, 0.1673, 0.9998], ["S", 0.5301, 0.1672, 0.126], ["W", 0.0319, 0.8341, 0.0624], ["S", 0.6973, 0.5006, 0.0], ["S", 0.6969, 0.5, 0.1263], ["W", 0.0305, 0.3339, 0.063], ["S", 0.6968, 0.0011, 0.0001], ["S", 0.6971, 0.0019, 0.1258], ["B", 0.5596, 0.807, 0.5644], ["B", 0.7632, 0.9726, 0.2465], ["La", 0.9726, 0.6223, 0.3482], ["O", 0.377, 0.4262, 0.7137], ["O", 0.1203, 0.2558, 0.4372], ["O", 0.2527, 0.298, 0.2942], ["O", 0.2017, 0.4015, 0.5327], ["O", 0.7096, 0.9003, 0.7855], ["O", 0.2201, 0.4649, 0.7936], ["La", 0.4984, 0.0931, 0.3936], ["O", 0.8851, 0.061, 0.679], ["O", 0.0879, 0.1676, 0.7721], ["O", 0.7345, 0.6495, 0.7399], ["O", 0.2842, 0.0351, 0.5735], ["O", 0.5995, 0.8728, 0.6135], ["B", 0.6048, 0.0593, 0.4919], ["B", 0.2796, 0.4166, 0.2661], ["O", 0.5772, 0.079, 0.543], ["O", 0.8964, 0.3574, 0.8103], ["O", 0.7074, 0.1728, 0.4625], ["O", 0.1066, 0.5532, 0.5183], ["O", 0.306, 0.0846, 0.3263], ["O", 0.7359, 0.3411, 0.6065], ["O", 0.5219, 0.9383, 0.4619], ["O", 0.6076, 0.7915, 0.8839], ["La", 0.9631, 0.5394, 0.6019], ["B", 0.1935, 0.5013, 0.5017], ["B", 0.3822, 0.0956, 0.8605], ["O", 0.8755, 0.7287, 0.4052], ["O", 0.197, 0.6401, 0.331], ["O", 0.6975, 0.5598, 0.2934], ["O", 0.2459, 0.5324, 0.682], ["O", 0.6086, 0.1107, 0.8055], ["B", 0.5458, 0.4631, 0.4216], ["B", 0.0257, 0.5879, 0.4805], ["O", 0.4613, 0.6783, 0.7261], ["La", 0.0854, 0.911, 0.6303], ["O", 0.1536, 0.4149, 0.2522], ["La", 0.6913, 0.3475, 0.8331], ["La", 0.4316, 0.0845, 0.7351], ["La", 0.7081, 0.8285, 0.6918], ["B", 0.3634, 0.5447, 0.7092], ["O", 0.9435, 0.3276, 0.7008], ["La", 0.5969, 0.4186, 0.6664], ["La", 0.056, 0.0531, 0.2962], ["O", 0.5009, 0.52, 0.3812], ["La", 0.6528, 0.3502, 0.5164], ["O", 0.294, 0.0882, 0.817], ["O", 0.4324, 0.1639, 0.6466], ["La", 0.4895, 0.8615, 0.8196], ["O", 0.8425, 0.7975, 0.6155], ["O", 0.0954, 0.6855, 0.4431], ["B", 0.3194, 0.7535, 0.3443], ["La", 0.5082, 0.7054, 0.4554], ["O", 0.3051, 0.8406, 0.7561], ["O", 0.8928, 0.4871, 0.2591], ["O", 0.2649, 0.5463, 0.4555], ["O", 0.7369, 0.8401, 0.4091], ["O", 0.4683, 0.2268, 0.8798], ["La", 0.8619, 0.7567, 0.5007], ["La", 0.3714, 0.7863, 0.6631], ["La", 0.5967, 0.7216, 0.3089], ["O", 0.9658, 0.1616, 0.3459], ["O", 0.1454, 0.7391, 0.6503], ["B", 0.8269, 0.8066, 0.3814], ["O", 0.4099, 0.5263, 0.2609], ["La", 0.115, 0.2629, 0.6782], ["O", 0.4181, 0.7478, 0.5505], ["B", 0.1021, 0.3046, 0.569], ["O", 0.8539, 0.8488, 0.3289], ["B", 0.7288, 0.6658, 0.6055], ["O", 0.4325, 0.7475, 0.3637], ["O", 0.1718, 0.0626, 0.7107], ["La", 0.7426, 0.1354, 0.6242], ["O", 0.5912, 0.5149, 0.8489], ["B", 0.2419, 0.5369, 0.84], ["O", 0.5987, 0.5328, 0.4689], ["O", 0.6728, 0.9766, 0.2818], ["La", 0.8348, 0.2496, 0.293], ["O", 0.963, 0.7893, 0.8899], ["O", 0.2991, 0.4863, 0.8801], ["La", 0.3549, 0.3383, 0.8054], ["La", 0.8889, 0.0977, 0.4353], ["O", 0.1153, 0.8573, 0.3047], ["La", 0.2257, 0.1732, 0.496], ["O", 0.5301, 0.331, 0.4133], ["La", 0.2825, 0.8594, 0.5116], ["O", 0.7121, 0.8352, 0.2234], ["O", 0.3375, 0.8902, 0.3386], ["O", 0.7469, 0.5736, 0.574], ["O", 0.6055, 0.6198, 0.6329], ["B", 0.087, 0.0459, 0.7555], ["B", 0.8359, 0.6117, 0.7403], ["B", 0.2482, 0.9417, 0.3213], ["O", 0.6565, 0.8041, 0.5299], ["O", 0.8583, 0.5524, 0.6955], ["La", 0.8305, 0.146, 0.7678], ["O", 0.8868, 0.5206, 0.4931], ["O", 0.9065, 0.6229, 0.7882], ["O", 0.0065, 0.9168, 0.7787], ["O", 0.0529, 0.7736, 0.551], ["La", 0.1446, 0.8298, 0.8274], ["O", 0.4441, 0.2807, 0.5647], ["O", 0.9965, 0.3189, 0.5901], ["O", 0.1297, 0.2009, 0.5852], ["O", 0.6261, 0.2336, 0.3202], ["La", 0.4964, 0.3443, 0.3128], ["La", 0.164, 0.4151, 0.371], ["B", 0.3903, 0.1604, 0.5948], ["O", 0.3652, 0.9672, 0.8753], ["O", 0.5491, 0.3244, 0.7581], ["O", 0.8955, 0.0771, 0.2354], ["La", 0.7776, 0.7606, 0.8296], ["O", 0.59, 0.0184, 0.6969], ["O", 0.3278, 0.0467, 0.4578], ["O", 0.2254, 0.6499, 0.8469], ["La", 0.0518, 0.5235, 0.7498], ["O", 0.95, 0.4016, 0.3642], ["O", 0.9897, 0.9986, 0.4872], ["H", 0.1718, 0.5029, 0.2367], ["H", 0.7612, 0.5449, 0.27], ["H", 0.7828, 0.8261, 0.2035], ["H", 0.941, 0.5356, 0.227], ["H", 0.5589, 0.5091, 0.8853], ["H", 0.5627, 0.7352, 0.915], ["H", 0.9778, 0.8273, 0.9255], ["H", 0.3137, 0.5326, 0.9141]]}, "definitions": "The barrier for holes is the channel's valence edge less the insulator's, and that for electrons is the insulator's conduction edge less the channel's. By our own rule, the glass's valence edge passes over one filled level for every 20 anions, which in oxides usually puts it 0.2 to 0.7 eV under the highest, and with nitrogen can put it further. Its conduction edge passes over up to as many empty levels that are spread over fewer than ten atoms.", "run_times": ["r²SCAN and HSE06 on the channel in our DFT code, 2 runs (3 to 12 atoms): 22 to 28 s each on 16 vCPUs (AMD EPYC, Intel Xeon).", "melt, quench and vibrations of the glass with PET-MAD, 6 runs (100 atoms): 2,052 to 2,520 s each on 4 vCPUs (AMD EPYC).", "r²SCAN relaxation of the glass in our DFT code, 6 runs (100 atoms): 241 to 827 s each on 16 vCPUs (AMD EPYC).", "levels of the glass in our DFT code, once with HSE06 and twice with dielectric-dependent PBE0, 6 runs (100 atoms): 228 to 467 s each on 16 vCPUs (AMD EPYC).", "melt and quench of the film with PET-MAD, 16 runs (127 atoms): 1,413 to 3,578 s each on 4 vCPUs (AMD EPYC).", "relaxation of the sheet on the film with PET-MAD and D3, 16 runs (163 atoms): 256 to 746 s each on 4 vCPUs (AMD EPYC, Intel Xeon).", "r²SCAN+rVV10 relaxation of the stack in our DFT code, 16 runs (163 atoms): 65 to 200 s each on 16 vCPUs (AMD EPYC)."]}